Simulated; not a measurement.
{"formula": "Mg6Sn5Bi", "space_group": "Immm", "property": "orbital make-up of the electronic states", "method": {"name": "r²SCAN, with Löwdin's projections of the states", "program": "our DFT code", "known_error": "In our tests on 61 crystals, our DFT code and VASP agreed within 0.05 eV on a centre and 1 point on a share nine times in ten, but another choice of orbitals often changes a share by 10 to 60% of itself, and typically moves a centre by 0.1 eV, or by 0.3 for an early metal's d and 0.7 for a metal's p."}, "notes": ["Our DFT code projects the states on free atoms' orbitals, made orthogonal by Löwdin's method, and our own script averages over energy, so counts and shares are approximate.", "A shell's centre is the mean energy of the middle 80% of its filled states, over all its element's atoms, and its marks are the means around their 10% and 90% points. Its count includes its share of the bonds, so a formally empty shell has one too.", "Energies are from the Fermi level, and states are counted down to −17 eV. A shell may have gaps between its marks, so its centre is a mean and needn't be a level. Weight in a distant band can pull a mark far out, and the centre too.", "Densities of states are of both spins, and are converged to about 5%, except beside narrow peaks and in dips. Those at the Fermi level are averaged over about 0.1 eV, so beside a steep edge they take in its tail.", "The rest of the states lies in shells that aren't named, such as most elements' outer s, or in no orbital, as between the atoms. Most metals' empty p shells aren't projected on, so their neighbours' counts and shares take in part of that weight.", "These states are calculated without spin–orbit coupling, which would split Bi 6p and Sn 5p.", "The remaining notes are on the crystal's structure and ground state.", "r²SCAN puts grey tin, the reference for Sn, about 0.1 eV per atom too far below white tin, the metal (against the real difference in Mehl et al., arXiv:2010.07168). So a metal's formation energy can be about 0.1 eV too high for each Sn atom, as our fit to measured intermetallics also finds, with a wide scatter. That changes its energy above the hull only where elemental Sn is a competing phase."], "values": {"filled_shells": {"Sn 5s": {"electrons_per_atom": 1.8, "centre_eV": -7.16, "lower_mark_eV": -9.6, "upper_mark_eV": -2.2}, "Sn 5p": {"electrons_per_atom": 3.3, "centre_eV": -3.0, "lower_mark_eV": -6.7, "upper_mark_eV": -0.7}, "Bi 6s": {"electrons_per_atom": 1.9, "centre_eV": -11.32, "lower_mark_eV": -12.1, "upper_mark_eV": -5.5}, "Bi 6p": {"electrons_per_atom": 4.0, "centre_eV": -3.22, "lower_mark_eV": -6.3, "upper_mark_eV": -0.9}}, "states_at_the_fermi_level_per_eV_per_atom": 0.4, "mean_states_per_eV_per_atom_in_ranges_from_the_fermi_level": {"−1.5 to 0 eV": 0.38, "−0.3 to 0 eV": 0.4, "0 to 0.3 eV": 0.42, "0 to 1.5 eV": 0.43}, "shares_at_the_fermi_level_percent": {"Sn 5p": 53, "Bi 6p": 9, "Sn 5s": 8, "Bi 6s": 1, "the rest": 30}, "states_at_the_fermi_level_per_eV_per_atom_of_its_element": {"Sn 5s": 0.077, "Sn 5p": 0.51, "Bi 6s": 0.035, "Bi 6p": 0.42}}, "structure": {"cell": {"a": 4.641, "b": 8.497, "c": 14.62}, "sites": [["Mg", "4g", 0, 0.2452, 0], ["Mg", "8l", 0, 0.2504, 0.3321], ["Sn", "2b", 0, 0.5, 0.5], ["Sn", "4i", 0, 0, 0.1648], ["Sn", "4j", 0.5, 0, 0.3259], ["Bi", "2c", 0.5, 0.5, 0]], "relaxed_in": "r²SCAN", "starting_structure": "a calculated one from the Alexandria database"}, "ground_state": {"method": "r²SCAN", "program": "our DFT code", "energy_above_hull_meV_per_atom": 142, "magnetic_order": "none"}, "notes_on_the_results": {"notes": ["Within 1.5 eV of the Fermi level the density of states, per eV and atom and averaged over about 0.1 eV, is highest (0.46) at +1.20 eV. Within 1.5 eV of the Fermi level it is lowest (0.33) at −0.50 eV."]}, "run_times": {"this_property": ["Our DFT code, r²SCAN single point with density of states (12 atoms, 8×8×8 k-mesh, 15×15×15 k-mesh for the density of states): 62 s on 16 vCPUs (AMD EPYC)."]}}